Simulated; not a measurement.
{"formula": "BaSr(SO4)2", "space_group": "P-3m1", "property": "band gap", "method": {"name": "HSE06, without phonons or spin–orbit coupling, but for the values that name the coupling", "program": "dft"}, "values": {"band_gap_eV": 6.78, "gap_type": "direct", "valence_top_at": "Γ", "conduction_bottom_at": "Γ", "least_direct_gap_eV": 6.78, "band_gap_with_spin_orbit_eV": 6.78}, "structure": {"cell": {"a": 5.41, "c": 8.032}, "sites": [["Ba", "1a", 0, 0, 0], ["Sr", "1b", 0, 0, 0.5], ["S", "2d", "1/3", "2/3", 0.2185], ["O", "2d", "1/3", "2/3", 0.035], ["O", "6i", 0.1845, 0.8155, 0.2806]], "relaxed_in": "r²SCAN", "starting_structure": "a calculated one from the Alexandria database"}, "ground_state": {"method": "r²SCAN", "program": "dft", "energy_above_hull_meV_per_atom": 62, "band_gap_eV": 5.64, "magnetic_order": "none"}, "notes_on_the_results": {"notes": ["Spin–orbit coupling doesn't change the gap in r²SCAN on this structure, and so is taken not to change HSE06's."], "on_the_method": {"known_error": "In our tests on 19 crystals other than halides to which it gave over 6 eV, HSE06 missed the measured gap, mostly an edge of absorption, by 0.65 eV on average, and was usually too narrow."}}, "run_times": {"this_property": ["HSE06 single point with band energies (12 atoms, 36 k-points, bands at 3 k-points): 12 s on 16 vCPUs (AMD EPYC).", "r²SCAN+SOC single point with band energies (12 atoms, 75 k-points, with a search for the band edges over many further k-points): 7 s on 16 vCPUs (AMD EPYC).", "Together these used 5.1 vCPU-minutes.", "Of these, the runs added for a study of the band edges with spin–orbit coupling (methods run: r²SCAN+SOC) used 1.9 vCPU-minutes.", "A calculation may also rest on runs that weren't added for it."]}}